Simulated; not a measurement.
{"material": "amorphous Si₃₉Y₃₃Ta₂₈ oxynitride with 29% N", "family": "silicate, aluminate and oxynitride glasses", "design": {"Al": 0, "Mg": 0, "Sr": 0, "La": 0, "Y": 33, "Sc": 0, "Ta": 28, "Ti": 0, "nitrogen": 29}, "method": "A learned potential, a neuroevolution potential (NEP) whose weights a script fitted to r²SCAN for these elements, cools 16 melts of about 400 atoms at 7 K/ps. The densities and neighbours are the potential's, at 300 K and no pressure. It then quenches 6 cells of about 80 atoms at that density, whose atoms r²SCAN relaxes (PAW, 600 eV, Γ alone, no spin). Those give the formation energy, and HSE06 on them gives the gap.", "check_against_measurements": {"summary": "This method's density was compared with 56 measurements on bulk silicate, aluminate and oxynitride glasses, of which 23 were new after the potential's last refit. It was 4% low on average and 11% low at worst, in the only glass with Ta, and a change between two glasses was off by 3.7% (root mean square). Only one glass had Ti, and every one with nitrogen also had Mg, Sr, Sc, Y or La. The number density is the same quantity over the known mean mass, so it has the same errors. No deposited film was compared, and nor was any gap, formation energy or coordination number.", "properties": {"density": {"bar": "met", "least_change_taken_as_resolved": "8%"}, "number density": {"bar": "met", "least_change_taken_as_resolved": "8%"}}}, "no_result": "The learned potential's dynamics became unstable in 6 of 16 melts. That is a fault of the potential, and says nothing of the material.", "run_times": ["a learned potential's quench at 7 K/ps in LAMMPS, 4 melts to a run, 4 runs (398 atoms): 2,581 to 3,167 s each on 4 vCPUs (AMD EPYC, Intel Xeon)."]}